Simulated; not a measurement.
{"formula": "Ba2MgNbO6", "space_group": "Fm-3m", "property": "magnetic ground state among collinear orders", "method": {"name": "r²SCAN", "program": "dft", "known_error": "On oxides and halides that come out as metals without a U in our tests, it told rightly whether a magnet has a net moment or is an antiferromagnet in 25 of 44, and gave moments to 32 of 38 that have no magnetic order. Its competing phases and elements may have used any of our builds. Put on one zero, their energies agreed within 0.13 meV per atom in nine of ten, but about one magnetic run in fifty ended in another state."}, "notes": ["The moments are spins alone, and a site's is that within a sphere whose radius is about 0.4 of its atom's shortest bond.", "r²SCAN can give a metal moments that are too large, or that the real one lacks, and can choose the wrong order."], "caution": "Some of these results are doubtful; see the notes after them.", "structure": {"cell": {"a": 8.198}, "sites": [["Ba", "8c", 0.25, 0.25, 0.25], ["Mg", "4a", 0, 0, 0], ["Nb", "4b", 0.5, 0.5, 0.5], ["O", "24e", 0.257, 0, 0]], "relaxed_in": "r²SCAN", "starting_structure": "a calculated one from the Alexandria database"}, "values": {"magnetic_order": "ferromagnetic", "kind_of_order_is_decided_in_this_method": true, "net_moment_μB_per_formula_unit": 1.0, "magnetisation_T": 0.085, "site_moments_μB": {"Nb": -0.04, "O": 0.17}, "spin_polarisation_at_fermi_level_percent": -99, "whole_band_gap_of_the_insulating_spin_eV": 4.3, "list_of_orders": [{"order": "parallel spins", "energy_meV_per_magnetic_atom": 0}, {"order": "no moments", "energy_meV_per_magnetic_atom": 8.9}]}, "ground_state": {"method": "r²SCAN", "program": "dft", "energy_above_hull_meV_per_atom": 81}, "notes_on_the_results": {"notes": ["By their coarse meshes of k-points, the list's energies can be several meV off.", "The polarisation is averaged over about 0.1 eV, and is negative since it favours the minority spin.", "This is the lowest state found from eight collinear starts. The list's distances and energies, per O, are from rougher runs with fewer k-points, on the structure relaxed from parallel spins. With the full k-points, and relaxed only where that promised a gain, the best other state lies 7.6 meV per O higher.", "It is a half-metal, with its gap in the majority spin. The crystal's carriers and moments are those of holes in its anions' p bands. A functional without exact exchange spreads such holes too far, and so can a hybrid on the same symmetric structure. A real crystal would probably trap them, on single anions or in bonds between two, and not be a magnetic metal."]}}